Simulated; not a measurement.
{"formula": "Y3AlO6", "space_group": "Cmc2_1", "property": "point defect", "of": {"defect": "interstitial Y"}, "method": {"name": "HSE06 supercell at one k-point, with the atoms held where r²SCAN left them after a search in PBEsol, and corrected for its size, with a higher spin's energy counted from its closed shell's by a second code", "program": "VASP 6.6.1, with our DFT code for the band gap and the permittivities, our DFT code for the energy of a higher spin against its closed shell, and pydefect 0.10.1 for the correction", "known_error": "This sort of defect wasn't checked systematically, but donors' levels deeper than 0.1 eV were 0.3 eV from measured ones on average, and anion vacancies' 0.5 eV. None of those checks against measurement had a state whose energy was counted from its closed shell's by a second code, as one is here."}, "notes": ["Charges from +3 to −1 were calculated, in a supercell of 80 atoms whose images lie 10.3 Å apart. There, at one mean-value k-point, away from Γ, VASP relaxed 14 defect structures with PBEsol, and then, with r²SCAN, the best at each charge that the defect held. A relaxation stops, often at its first step in the second functional, once it is predicted to gain under 4 meV more in the first or 8 meV in the second, and that gain is counted. One that runs out of steps may have up to 50 meV left. The size correction (after Kumagai and Oba) uses a static permittivity of 12.8 to 13.7 by axis.", "The remaining notes are on the crystal's structure and ground state.", "The gap in r²SCAN is typically 20 to 30% too narrow, by our tests."], "caution": "Some of these results are doubtful; see the notes after them.", "values": {"host_band_gap_eV": 6.08, "stable_charges": [3, 2, 1, 0, -1], "transition_levels": [{"charges": "+3/+2", "above_valence_band_eV": 4.45, "below_conduction_band_eV": 1.62}, {"charges": "+2/+1", "above_valence_band_eV": 4.92, "below_conduction_band_eV": 1.15}, {"charges": "+1/0", "above_valence_band_eV": 5.27, "below_conduction_band_eV": 0.81}, {"charges": "0/-1", "above_valence_band_eV": 5.44, "below_conduction_band_eV": 0.64}]}, "structure": {"cell": {"a": 8.818, "b": 11.051, "c": 5.355}, "sites": [["Y", "4a", 0, 0.1032, 0], ["Y", "8b", 0.1927, 0.3941, 0.0447], ["Al", "4a", 0, 0.3056, 0.5813], ["O", "4a", 0, 0.2864, 0.2539], ["O", "4a", 0, 0.4548, 0.7065], ["O", "8b", 0.153, 0.238, 0.7453], ["O", "8b", 0.1605, 0.0157, 0.2738]], "relaxed_in": "r²SCAN", "starting_structure": "a calculated one from the Materials Project"}, "ground_state": {"method": "r²SCAN", "program": "our DFT code", "energy_above_hull_meV_per_atom": 15, "magnetic_order": "none"}, "notes_on_the_results": {"notes": ["VASP then ran HSE06 on five of the defect's structures and on the perfect cell, with the atoms held. Those are the states that were stable in r²SCAN or might become so, and the hybrid hasn't tested any other charge. The valence-band top is the perfect cell's highest level, moved by r²SCAN's step from its k-point to the true top, and the gap of 6.1 eV is HSE06's by our DFT code.", "As the Fermi level rises through the gap, the defect's charge goes from +3 to +2, then +1, then 0, then −1. (+3/+2) lies 4.45 eV above the valence-band top and 1.62 eV below the conduction-band bottom. (+2/+1) lies 4.92 eV above the valence-band top and 1.15 eV below the conduction-band bottom. (+1/0) lies 5.27 eV above the valence-band top and 0.81 eV below the conduction-band bottom. (0/−1) lies 5.44 eV above the valence-band top and 0.64 eV below the conduction-band bottom.", "At a charge of +3, it has 6 O at 2.10 to 2.51 Å, and one Al atom has moved 1.5 Å away from it. At a charge of +2, with one unpaired electron and 69% of the atoms' spin on two Y, it has 7 O at 2.19 to 2.64 Å, and one Al atom has moved 1.5 Å away from it. At a charge of +1, with two unpaired electrons and 42% of the atoms' spin on one Y, it has 7 O at 2.26 to 2.37 Å, 1 Al at 2.49 Å and 1 Y at 2.71 Å. At a charge of 0, with one unpaired electron and 68% of the atoms' spin on two Y, it has 7 O at 2.25 to 2.37 Å, 1 Al at 2.49 Å and 1 Y at 2.71 Å. At a charge of −1, with two unpaired electrons and 61% of the atoms' spin on four Y and one Al, it has 7 O at 2.26 to 2.37 Å, 1 Al at 2.54 Å and 1 Y at 2.74 Å.", "Where a closed shell's last filled and first empty orbitals lay close in energy and were at least partly localised, our DFT code relaxed it in r²SCAN both without spin and as a triplet. For the charge of −1, where they lay 0.51 eV apart, the triplet was then relaxed in VASP too, and there it lies 0.27 eV lower than the closed shell, and so takes its place. Our DFT code then ran HSE06 on both spins, each held at its own structure in r²SCAN. The higher spin's energy is VASP's for the closed shell plus our DFT code's difference, and its atoms' spins are our DFT code's, by Hirshfeld's partition. In HSE06 the triplet at −1 is 0.36 eV lower than the closed shell, and takes its place. No state with opposed spins and no net moment was sought.", "Each charge's spin was chosen at a k-point that splits degenerate levels, and in PBEsol unless another came close there or a triplet was run as above, so a higher one may be the true one. Only its likeliest places were calculated, so a lower one may have been missed. Only the nearest neighbours are listed, so longer bonds may be left out.", "The charge 0 is stable by only 0.09 eV, which is within this method's error, so it may not be stable at all. In the study in r²SCAN, the last electron at a charge of −1 is bound hardly more deeply, if at all, than one that traps itself in the perfect crystal, which gains 0.61 eV with its self-interaction avoided. So it may belong or pass to the host, and that charge may not be stable. HSE06 often makes so wide a gap too narrow, by a few tenths of an eV or, in the widest, by over 2 eV, so levels may lie further from one edge or both than is given, and one just inside the true gap may be missed.", "The remaining notes are on the crystal's structure and ground state.", "Learned potentials relaxed some other structures of this formula and put them higher, and DFT didn't calculate them, so one may still be lower."]}, "run_times": {"this_property": ["Our DFT code, r²SCAN single point (20 atoms, 48 k-points): 19 s on 4 vCPUs (Intel Xeon Platinum 8488C).", "Our DFT code, HSE06 single point with band energies (20 atoms, 36 k-points, bands at 5 k-points): 1.9 min on 16 vCPUs (AMD EPYC).", "Our DFT code, r²SCAN single point with band energies (20 atoms, 90 k-points, bands at 4 k-points): 14 s on 4 vCPUs (AMD EPYC 9R45).", "Our DFT code, r²SCAN DFPT Γ-point phonons, permittivity and Born charges with their ground state (20 atoms, 48 k-points, further k-points of its own for the field's response): 39 s on 16 vCPUs (AMD EPYC).", "pydefect, finite-size charge corrections, 24 runs: 2 to 3 s each on 4 vCPUs, summing to 51 s.", "Our DFT code, r²SCAN relaxation of a supercell's atoms, to compare its spins, 2 runs (81 atoms, 1 k-point): 98 s (3 steps) and 9.8 min (spin-polarised, 7 steps) on 4 vCPUs (Intel Xeon).", "Our DFT code, HSE06 single point of a supercell, to compare its spins, 2 runs (81 atoms, 1 k-point): 4.3 min and 9.3 min (spin-polarised) on 4 vCPUs (Intel Xeon).", "Its runs, timed or not, include those on the perfect crystal, and the semilocal search for the defect's structures."]}}